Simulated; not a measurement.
{"formula": "C19H14N2", "space_group": "P-1", "property": "Bader charges", "method": {"name": "r²SCAN+rVV10, with Bader's analysis of the density", "program": "our DFT code", "known_error": "In our tests on over 100 crystals, our DFT code's and VASP's mean charges of an element differed by 0.01 e in the median, and by about 0.3 e at most, in perchlorates, where our DFT code's match a calculation with all the electrons."}, "notes": ["Sites are numbered by element in the order of the structure's list, and are given only where an element's atoms differ by 0.05 e or more.", "A Bader charge is not an oxidation state: in a salt it's usually smaller, and in an alloy it also counts how the atoms share the space.", "Our own script averages the atoms' charges, and gives any maximum of the density on a bond between two like atoms of a non-metal or metalloid to those atoms.", "The remaining notes are on the crystal's structure and ground state.", "In a crystal of molecules, the gap in r²SCAN+rVV10 was typically 35 to 45% narrower than by G₀W₀ in our tests."], "structure": {"cell": {"a": 7.908, "b": 9.691, "c": 9.774, "alpha": 63.08, "beta": 84.7, "gamma": 86.44}, "sites": [["C", "2i", 0.0127, 0.3007, 0.2187], ["C", "2i", 0.0595, 0.8099, 0.1694], ["C", "2i", 0.0612, 0.7458, 0.3295], ["C", "2i", 0.0778, 0.1576, 0.3212], ["C", "2i", 0.0832, 0.2034, 0.8953], ["C", "2i", 0.082, 0.329, 0.5763], ["C", "2i", 0.1133, 0.4303, 0.1591], ["C", "2i", 0.2095, 0.7531, 0.3976], ["C", "2i", 0.2239, 0.3415, 0.6424], ["C", "2i", 0.2262, 0.2801, 0.8024], ["C", "2i", 0.2418, 0.1467, 0.3668], ["C", "2i", 0.2795, 0.4202, 0.2016], ["C", "2i", 0.3414, 0.2771, 0.3087], ["C", "2i", 0.3584, 0.93, 0.7868], ["C", "2i", 0.3774, 0.2951, 0.8715], ["C", "2i", 0.3849, 0.5597, 0.1316], ["C", "2i", 0.4247, 0.8045, 0.931], ["C", "2i", 0.4304, 0.1765, 0.0089], ["C", "2i", 0.4727, 0.429, 0.8], ["H", "2i", 0.0008, 0.0554, 0.3657], ["H", "2i", 0.0645, 0.5416, 0.0787], ["H", "2i", 0.0818, 0.1585, 1.0191], ["H", "2i", 0.0805, 0.3763, 0.4527], ["H", "2i", 0.1153, 0.6887, 0.8173], ["H", "2i", 0.1711, 0.8662, 0.0972], ["H", "2i", 0.2359, 0.9753, 0.813], ["H", "2i", 0.2934, 0.0357, 0.4462], ["H", "2i", 0.3359, 0.3963, 0.5693], ["H", "2i", 0.3357, 0.8832, 0.7076], ["H", "2i", 0.3618, 0.0694, 0.0685], ["H", "2i", 0.4452, 0.0261, 0.7291], ["H", "2i", 0.4347, 0.5237, 0.6936], ["H", "2i", 0.4683, 0.2661, 0.3459], ["N", "2i", 0.3308, 0.7569, 0.4537], ["N", "2i", 0.3355, 0.6749, -0.0006]], "relaxed_in": "r²SCAN+rVV10", "starting_structure": "a measured one from the Crystallography Open Database"}, "values": {"mean_charges_e": {"C": 0.09, "H": 0.06, "N": -1.29}, "charges_of_unlike_sites_e": {"C1": -0.06, "C2": -0.01, "C3": 0.08, "C4": -0.07, "C5": -0.02, "C6": -0.01, "C7": -0.05, "C8": 0.92, "C9": -0.01, "C10": -0.01, "C11": -0.04, "C12": -0.03, "C13": -0.04, "C14": -0.02, "C15": -0.01, "C16": 0.56, "C17": 0.58, "C18": -0.03, "C19": -0.03, "H1": 0.04, "H2": 0.08, "H3": 0.07, "H4": 0.1, "H5": 0.09, "H6": 0.07, "H7": 0.03, "H8": 0.06, "H9": 0.08, "H10": 0.03, "H11": 0.05, "H12": 0.05, "H13": 0.08, "H14": 0.07}, "mean_basin_volumes_Å3": {"C": 10.7, "H": 6.4, "N": 19.5}}, "ground_state": {"method": "r²SCAN+rVV10", "program": "our DFT code", "energy_above_hull_meV_per_atom": 187, "magnetic_order": "none"}, "notes_on_the_results": {"notes": ["The remaining notes are on the crystal's structure and ground state.", "Its volume ends 5% smaller than in the measured structure from which it began. The calculation leaves out thermal and zero-point expansion."]}, "run_times": {"this_property": ["Our DFT code, r²SCAN+rVV10 single point with Bader charges (70 atoms, 64 k-points): 48 s on 16 vCPUs (AMD EPYC)."]}}